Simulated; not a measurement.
{"series": "ZrO2 with n Ge on cation sites, in a cell of 32 formula units, as a (111) film at +2% strain", "what_changes": "the number n", "about": "These values are gathered from the members' own records, and the series may have further members that aren't given here. A pair of members is compared in the methods that have both. The methods disagree on it if two put it in opposite orders, each by more than any stated margin, and it's otherwise too close to tell if one is within that margin. Signs are counted likewise. A percentage is null where the mean size is within the margin. Agreement between methods doesn't show that they're right.", "quantities": [{"quantity": "the monoclinic (P2₁/c) phase's energy over that of the polar phase in the film's named orientation, in meV per formula unit"}, {"quantity": "the tetragonal (P4₂/nmc) phase's energy over that of the polar phase in the film's named orientation, in meV per formula unit"}, {"quantity": "the best-oriented polar phase's energy over that of the polar phase in the film's named orientation, in meV per formula unit"}, {"quantity": "the polar phase's gap, in eV", "methods_and_checks": ["DFT, from structures that the learned potential PET-MAD proposed. Each semilocal functional has its own relaxations, and any other method is a single point on those of r²SCAN+rVV10. A film is a bulk cell, strained from its own composition's stress-free polar phase. The gap counts a defect's level. The nearest checks against measurements follow. The HSE06 gap, against a film of Hf0.5Zr0.5O2: 6% too high on 1 value (mark 10%). This met our marks."], "agreement": {"margin": 0.03, "all methods": {"on_each_pair's_order": {"agree": 0, "disagree": 0, "too_close_to_tell": 1}}, "r²SCAN against r²SCAN+rVV10": {"on_each_pair's_order": {"agree": 0, "disagree": 0, "too_close_to_tell": 1}, "mean_difference": 0.03, "mean_absolute_difference_as_percent_of_the_mean_size": 0.7}, "PBEsol against r²SCAN+rVV10": {"on_each_pair's_order": {"agree": 0, "disagree": 0, "too_close_to_tell": 1}, "mean_difference": -0.565, "mean_absolute_difference_as_percent_of_the_mean_size": 12.9}, "LDA against r²SCAN+rVV10": {"on_each_pair's_order": {"agree": 0, "disagree": 0, "too_close_to_tell": 1}, "mean_difference": -0.56, "mean_absolute_difference_as_percent_of_the_mean_size": 12.8}, "HSE06 against r²SCAN+rVV10": {"on_each_pair's_order": {"agree": 0, "disagree": 0, "too_close_to_tell": 1}, "mean_difference": 1.13, "mean_absolute_difference_as_percent_of_the_mean_size": 25.9}}}, {"quantity": "the barrier to uniform reversal by the tetragonal structure, in meV per formula unit"}, {"quantity": "the barrier to uniform reversal across the cation planes, in meV per formula unit"}, {"quantity": "the barrier on the lowest free path found, in meV per formula unit"}, {"quantity": "the polarisation that reverses by the tetragonal structure, in μC/cm²", "methods_and_checks": ["DFT, from structures that the learned potential PET-MAD proposed. Each semilocal functional has its own relaxations, and any other method is a single point on those of r²SCAN+rVV10. A film is a bulk cell, strained from its own composition's stress-free polar phase. The nearest checks against measurements follow, for r²SCAN+rVV10. The polarisation by the tetragonal route, against spontaneous ones inferred from Y-doped HfO2 films: 12% off on 3 values (mark 20%). This met our marks. That polarisation, against √3 times the remanent one of (111) HfO2 films with Ce, Y or Zr: 2.1 times as large on 5 values (mark 20%); the changes are 46% off; 2 of 2 go the right way. This missed our marks. A remanent value counts only the part of a film that is polar and switches."]}, {"quantity": "the polarisation that reverses across the cation planes, in μC/cm²", "methods_and_checks": ["DFT, from structures that the learned potential PET-MAD proposed. Each semilocal functional has its own relaxations, and any other method is a single point on those of r²SCAN+rVV10. A film is a bulk cell, strained from its own composition's stress-free polar phase. The nearest checks against measurements follow, for r²SCAN+rVV10. The polarisation by the tetragonal route, against spontaneous ones inferred from Y-doped HfO2 films: 12% off on 3 values (mark 20%). This met our marks. That polarisation, against √3 times the remanent one of (111) HfO2 films with Ce, Y or Zr: 2.1 times as large on 5 values (mark 20%); the changes are 46% off; 2 of 2 go the right way. This missed our marks. A remanent value counts only the part of a film that is polar and switches."]}]}